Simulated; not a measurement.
{"material": "A free film of tetragonal (P4₂/nmc) HfO2 with (100) faces, 8 layers of cations thick, at its crystal's own lattice, with 4 × (H2O taken up) on each face of the cell", "series": ["A free film of tetragonal (P4₂/nmc) HfO2 with (100) faces, 8 layers of cations thick, at its crystal's own lattice, with both faces ended alike. What changes is the ending.", "A free film of HfO2 with faces that come from the fluorite cube's {110}, 8 layers of cations thick, at its crystal's own lattice, with 4 × (H2O taken up) on each face of the cell. What changes is the phase and its face.", "A free film of tetragonal (P4₂/nmc) HfO2 with (100) faces, 8 layers of cations thick, at its crystal's own lattice, with n × (H2O taken up) on each face of the cell. What changes is the number n.", "A free film of a compound in the phase tetragonal (P4₂/nmc) with (100) faces, 8 layers of cations thick, at its crystal's own lattice, with 4 × (H2O taken up) on each face of the cell. What changes is the compound."], "method": "Plane-wave PAW DFT in VASP 6.6.1, with static nuclei and a 600 eV cutoff, on a neutral periodic film of Hf16O40H16 with 14 Å of vacuum and a dipole correction. It was cut from the crystal's r²SCAN+rVV10 structure (indexed on a cell of 3.565, 3.565 and 5.157 Å at 90.0°, 90.0° and 90.0°), with a face of 5.157 × 7.131 Å at 90.0°. Energies are on a 2×1 k-mesh that is shifted off Γ. Levels are on a 2×2 one with Γ, which can miss a band's edge, and so are HSE06's energies, as differences from r²SCAN+rVV10's. One-shot HSE06 is HSE06's energy and levels on r²SCAN+rVV10's orbitals, without self-consistency. There is no vibrational energy, substrate or electrode. The learned potential PET-MAD, with an electrostatic term of ours, relaxed 1059 arrangements of a face on 2 cuts of the crystal, with the inside held, and then 63 whole films. It also relaxed 7 starts made from the forms that like films take at another thickness or strain, in a smaller cell or in a like compound. This film comes from such a start. With steps from PET-MAD, r²SCAN+rVV10 relaxed 8 structures, and this is the lowest that keeps the phase. The others ended +0.04, +0.06, +0.08, +0.12, +0.12, -0.21 and -0.22 eV from it. No larger cell was searched, and no other phase unless this film or a like one fell into it. Every atom was free, with no symmetry. The other functionals' values are single points on that structure and on its crystal's. By our own marks, a film keeps its phase if at most a twentieth of its middle layers' bonds break, as few are new, and as vectors they lie within 0.3 Å of the crystal's on average, and keep 40% of the differences between their lengths. A bond that moves by over 1.2 Å counts as broken.", "known_errors": ["r²SCAN+rVV10's adsorption energies of water, with no vibrations, against 10 heats measured on oxides' powders: 39% off on average (our mark is 25%), and 10 are too large in size; the changes between them are 59% off (mark 50%), and 26 of 33 go the right way. This missed our marks.", "r²SCAN+rVV10's adsorption energies of water and ammonia, with no vibrations, against 6 from thermal desorption off single faces of TiO2 and MgO: 24% off on average (our mark is 25%), and 5 are too large in size; the changes between them are 40% off (mark 50%), and 6 of 6 go the right way. This met our marks.", "r²SCAN+rVV10's surface energies with water, against 7 measured on powders: 62% off on average (our mark is 25%), and 0 are too large in size; the changes between them are 92% off (mark 50%), and 13 of 17 go the right way. This missed our marks.", "The crystals' ionisation energies in HSE06, one-shot or self-consistent, against 9 from photoemission on oxides and GaN: 7% off on average (our mark is 10%), and 3 are too large in size; the changes between them are 71% off (mark 50%), and 24 of 27 go the right way. This missed our marks.", "A search with twice the effort, from another seed, found a lower form, by over 0.02 J/m², in 3 of 34 films with an ending or moved ions that keep their phase. The largest gain was 0.09 J/m², or 8% of their mean surface energy.", "The records give the forms so found, but a film with no such start may have missed as much.", "With hydrogen on the faces, the levels depend on which of several nearly tied arrangements is lowest. In 33 of our first 94 watered films with several forms, those within 0.1 eV of each other differed by over 0.5 eV in the vacuum's step, and by up to 1.9 eV, or 30% of an ionisation energy.", "In PBEsol, Quantum ESPRESSO's energies for each area differ from VASP's by 1.1% on average, in 82 of our bare films.", "On average over the 348 of our bare HfO2 films that had both, one-shot HSE06 differs from self-consistent HSE06 by 0.3% in the energy for each area, +0.05 eV (+0.6%) in the ionisation energy and +0.13 eV (+2.5%) in the gap.", "Another code, our DFT code, with its own PAW files, puts the polar, antipolar and tetragonal crystals' r²SCAN+rVV10 energies over the monoclinic's within 2.1 meV per cation of VASP's, and within 3.5%."], "doubts": ["Some of these results are doubtful; see the notes after them."], "thickness_at_the_crystal's_density_nm": 1.43, "r²SCAN+rVV10_phase": "Of the 96 bonds that its middle has as cut, it has broken 1, and it has made 0 new. As vectors they lie 0.13 Å from the crystal's, and have 87% of the differences between their lengths. The coordination there is 6.8. So it keeps its phase. It is only metastable, as another film that was found lies 0.22 eV a cell (13 meV per cation) lower in r²SCAN+rVV10, at the same lattice. Of the 96 bonds that that one's middle has as cut, it has broken 6, and it has made 0 new. As vectors they lie 0.42 Å from the crystal's, and have 19% of the differences between their lengths. The coordination there is 6.5. So it has left its phase, as it was cut. Of the compound's crystals that we calculated, each turned and strained to fit, the nearest to its middle is tetragonal (P4₂/nmc), with the atoms a root-mean-square 0.21 Å off, and the next is cubic P-43m (the rhombohedral R3m phase before any strain), at 0.26 Å. That is no close fit.", "energies": {"about": "The film's energy over that of its crystal and the gases, for the area of its two faces, so it's their mean. The cell takes up 8 H2O, as free molecules at 0 K.", "surface_energy_J_per_m2": {"r²SCAN+rVV10": -0.524, "r²SCAN": -0.547, "PBEsol": -0.602, "LDA": -0.955, "one-shot HSE06": -0.403}, "the_compound's_usual_phase": "monoclinic (P2₁/c)", "the_film's_energy_over_that_phase's_crystal_and_the_gases_meV_per_cation": {"r²SCAN+rVV10": -22.6, "r²SCAN": -9.4, "PBEsol": -38.0, "LDA": -159.5, "one-shot HSE06": 39.9}, "its_own_crystal's_part_of_that_meV_per_cation": {"r²SCAN+rVV10": 127.8, "r²SCAN": 147.5, "PBEsol": 134.8, "LDA": 114.6, "one-shot HSE06": 155.5}, "coverage": "10.88 × (H2O taken up) per nm²", "energy_of_the_change_from_the_bare_film_eV": {"for": "each (H2O taken up)", "r²SCAN+rVV10": -1.243, "r²SCAN": -1.086, "PBEsol": -1.051, "LDA": -1.404, "one-shot HSE06": -0.906, "methods_agree_on_the_sign": "yes"}}, "r²SCAN+rVV10_stress": {"about": "The film's stress beyond its crystal's, as the mean of its two faces. It's positive where a face would shrink, and x is along the cell's first axis.", "surface_stress_N_per_m": {"xx": 0.52, "yy": 3.15, "xy": 0.1}}, "levels_eV": {"the_top's_vacuum_over_the_bottom's": {"r²SCAN+rVV10": 0.05, "r²SCAN": 0.05, "PBEsol": 0.05, "LDA": 0.05}, "about_the_edges": "Against the vacuum beside each face. The film's own edges are its last filled and first empty levels, wherever in the film they lie. The crystal's edges are those of the bulk, placed by the mean potential at the middle layers' cations, so they leave out surface states and confinement.", "the_film's_own_edges": {"r²SCAN+rVV10": {"top": {"ionisation_energy": 7.33, "electron_affinity": 2.27}, "bottom": {"ionisation_energy": 7.28, "electron_affinity": 2.22}, "gap": 5.06}, "one-shot HSE06": {"top": {"ionisation_energy": 8.07, "electron_affinity": 1.78}, "bottom": {"ionisation_energy": 8.02, "electron_affinity": 1.73}, "gap": 6.28}}, "the_crystal's_edges": {"r²SCAN+rVV10": {"top": {"ionisation_energy": 7.36, "electron_affinity": 2.19}, "bottom": {"ionisation_energy": 7.32, "electron_affinity": 2.14}, "gap": 5.17}, "one-shot HSE06": {"top": {"ionisation_energy": 8.07, "electron_affinity": 1.73}, "bottom": {"ionisation_energy": 8.03, "electron_affinity": 1.68}, "gap": 6.34}}}, "r²SCAN+rVV10_structure": {"about": "Coordinations are Hoppe's effective ones, with their weighted bond lengths. An anion's charge is Bader's, with its hydrogens'. A face's anions are those down to 1.2 Å under its outer layer of cations.", "space_group_within_0.05_A": "P1", "its_cut_leaves_two_like_faces": true, "the_crystal": {"coordination": 6.8, "bond_A": 2.143, "bader_charge_e": 2.67, "anions": ["8 O on 4 cations at 2.21 Å, -1.34 e"]}, "layers_of_cations_from_the_top": {"coordination": [6.1, 7.0, 6.8, 6.9, 6.7, 7.0, 7.0, 6.6], "bond_A": [2.104, 2.153, 2.145, 2.149, 2.141, 2.157, 2.154, 2.13], "bader_charge_e": [2.65, 2.69, 2.67, 2.68, 2.67, 2.68, 2.68, 2.68]}, "spacings_between_them_A": [1.601, 1.898, 1.714, 1.841, 1.724, 1.92, 1.589], "their_changes_from_the_crystal's_percent": [-10.2, 6.5, -3.9, 3.3, -3.3, 7.7, -10.9], "each_face's_anions_and_any_foreign_ones_inside": {"top": ["2 O on 3 cations at 2.08 Å, -1.29 e", "2 OH on 1 cation at 2.04 Å, -0.68 e", "2 OH on 3 cations at 2.30 Å, -0.70 e", "2 OH2 on 0 cations, +0.00 e"], "bottom": ["2 O on 3 cations at 2.08 Å, -1.31 e", "2 OH on 1 cation at 2.04 Å, -0.68 e", "2 OH on 3 cations at 2.29 Å, -0.70 e", "2 OH2 on 0 cations, +0.00 e"]}, "cell_A": [[5.157, 0.0, 0.0], [0.0, 7.131, 0.0], [0.0, 0.0, 31.9]], "fractional_positions": {"H": "0.6692 0.8348 0.7802; 0.6702 0.3380 0.7796; 0.0477 0.1382 0.7730; 0.0564 0.6372 0.7726; 0.3719 0.3602 0.7715; 0.3724 0.8591 0.7711; 0.6497 0.9840 0.7278; 0.6480 0.4895 0.7276; 0.8421 0.2383 0.2746; 0.0948 0.7318 0.2707; 0.7910 0.6095 0.2320; 0.1400 0.1257 0.2316; 0.4995 0.3795 0.2311; 0.4415 0.9006 0.2296; 0.8483 0.0930 0.2207; 0.0784 0.5703 0.2198", "O": "0.5357 0.4293 0.7735; 0.5375 0.9270 0.7734; 0.0399 0.2565 0.7584; 0.0493 0.7557 0.7581; 0.7501 0.9988 0.7009; 0.7491 0.5041 0.7009; 0.2429 0.0023 0.6937; 0.2422 0.4992 0.6935; 0.8114 0.2493 0.6427; 0.8128 0.7489 0.6419; 0.3213 0.7512 0.6407; 0.3174 0.2503 0.6392; 0.7087 0.0030 0.5861; 0.7097 0.4963 0.5859; 0.2085 0.5035 0.5854; 0.2075 0.9973 0.5849; 0.3014 0.2508 0.5317; 0.7997 0.7505 0.5303; 0.7971 0.2494 0.5293; 0.2968 0.7497 0.5278; 0.7012 0.5108 0.4742; 0.7019 0.9896 0.4740; 0.2018 0.0101 0.4736; 0.2016 0.4899 0.4731; 0.3073 0.7508 0.4253; 0.7803 0.2515 0.4205; 0.7944 0.7484 0.4150; 0.2801 0.2488 0.4121; 0.1978 0.5257 0.3623; 0.7012 0.0230 0.3619; 0.1980 0.9737 0.3613; 0.7010 0.4762 0.3613; 0.2495 0.2514 0.3123; 0.6788 0.7515 0.3101; 0.7410 0.2474 0.3012; 0.1955 0.7474 0.2976; 0.4809 0.4983 0.2452; 0.4530 0.0166 0.2450; 0.9723 0.1893 0.2282; 0.9604 0.6700 0.2276", "Hf": "0.0477 0.2507 0.6943; 0.0493 0.7509 0.6940; 0.5242 0.0016 0.6441; 0.5232 0.5007 0.6439; 0.0108 0.2505 0.5846; 0.0064 0.7504 0.5844; 0.5021 0.9988 0.5308; 0.5029 0.5016 0.5307; 0.9914 0.2500 0.4739; 0.0007 0.7498 0.4722; 0.4925 0.0006 0.4191; 0.4912 0.4994 0.4189; 0.9842 0.2502 0.3616; 0.9464 0.7499 0.3560; 0.4563 0.0020 0.3091; 0.4585 0.4985 0.3089"}}, "notes_on_the_results": {"doubts": ["No barrier towards the lower film was calculated, so this one may only rest on a shoulder on the way there.", "Some of its molecules are on no cation, and can turn at little cost, so its levels and the vacuum's step are those of just one of many nearly tied arrangements.", "The bare film leaves this phase, so the energy of the change from it includes that, and is only rough. "]}, "run_times": ["a crystal's r²SCAN+rVV10 relaxation in VASP, with steps from PET-MAD, 6 runs (12 atoms): 264 to 519 s each on 8 vCPUs (AMD EPYC).", "a search of the faces with the learned potential PET-MAD, 6 runs (48 to 72 atoms): 226 to 1,513 s each on 16 vCPUs (AMD EPYC, Intel Xeon).", "a film's r²SCAN+rVV10 relaxation in VASP, with steps from PET-MAD, 16 runs (48 to 72 atoms): 425 to 2,232 s each on 16 vCPUs (AMD EPYC, Intel Xeon).", "relaxations with the learned potential PET-MAD, 7 runs (48 to 72 atoms): 57 to 120 s each on 8 vCPUs (AMD EPYC, Intel Xeon).", "a film's single points in VASP, in r²SCAN+rVV10, r²SCAN, PBEsol and the LDA, with Bader's charges by critic2, 2 runs (48 to 72 atoms): 603 to 867 s each on 16 vCPUs (AMD EPYC, Intel Xeon).", "a film's one-shot HSE06 single point in VASP, after one in r²SCAN+rVV10, 2 runs (48 to 72 atoms): 631 to 1,070 s each on 16 vCPUs (AMD EPYC).", "a crystal's single points in VASP, in r²SCAN+rVV10, r²SCAN, PBEsol and the LDA, with Bader's charges by critic2, 2 runs (12 atoms): 150 to 288 s each on 8 vCPUs (AMD EPYC).", "a crystal's one-shot HSE06 single point in VASP, after one in r²SCAN+rVV10, 3 runs (12 atoms): 135 to 212 s each on 8 vCPUs (AMD EPYC).", "a crystal's r²SCAN+rVV10 relaxation in VASP, with steps from PET-MAD, 3 runs (12 to 24 atoms): 415 to 482 s each on 16 vCPUs (AMD EPYC).", "a crystal's single points in VASP, in r²SCAN+rVV10, r²SCAN, PBEsol and the LDA, with Bader's charges by critic2 (12 atoms): 176 s on 16 vCPUs (AMD EPYC).", "a film's HSE06 single point in VASP, after one in r²SCAN+rVV10 (48 atoms): 2,950 s on 32 vCPUs (AMD EPYC).", "a crystal's HSE06 single point in VASP, after one in r²SCAN+rVV10 (12 atoms): 969 s on 32 vCPUs (AMD EPYC).", "a molecule's r²SCAN+rVV10 relaxation in VASP, and its single points in the other functionals (3 atoms): 457 s on 16 vCPUs (AMD EPYC)."]}